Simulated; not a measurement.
{"formula": "AgAsTeO6", "space_group": "P-31c", "property": "Seebeck coefficient against doping and temperature", "of": {"carriers": "holes"}, "method": {"name": "Boltzmann equation at a constant relaxation time, on r²SCAN's bands with spin–orbit coupling", "program": "The DFT code and BoltzTraP2 26.3.1", "known_error": "In our tests on 18 doped crystals with gaps under 1 eV in r²SCAN, it missed 76 measured coefficients by 24 μV/K in the median, and nine in ten by under 100. Our checks add no k-points between the lines that a note describes, so a value can occasionally be off by several times what they show, above all where many bands cross near an edge, as in a supercell."}, "notes": ["Each mass is that of one parabolic band with as many holes and the same conductivity or Seebeck coefficient. Those are of the holes alone, and count the undoped crystal's own among them.", "The values without an axis are for grains of all orientations side by side.", "While one sign of carrier conducts, the coefficient depends on how the relaxation time changes with energy, and not on its length. The second set of values has scattering in proportion to the density of states, which in doped crystals missed measurements by more, nearly always falling short, and sometimes had the wrong sign.", "Doping only moves the Fermi level in the static crystal's bands, which is crude at 10²¹ per cm³. Phonon drag and polarons are left out, and whether the crystal can be so doped or so heated isn't calculated.", "The remaining notes are on the crystal's structure and ground state.", "r²SCAN puts Cu's and Ag's filled d levels too high, so such a compound's gap is typically 0.8 to 1.5 eV too narrow, and can close."], "caution": "Some of these results are doubtful; see the notes after them.", "values": {"net_doping_per_cm3": [1e+18, 1e+19, 1e+20, 1e+21], "seebeck_coefficient_microvolt_per_K": {"300 K": [767, 569, 371, 178], "600 K": [783, 621, 423, 224], "900 K": [-226, 470, 445, 248]}, "seebeck_coefficient_with_scattering_by_density_of_states_microvolt_per_K": {"300 K": [715, 517, 324, 153], "600 K": [-358, 565, 403, 208], "900 K": [-443, -499, 282, 234]}, "seebeck_coefficient_by_axis_microvolt_per_K": {"a": {"300 K": [765, 566, 369, 176], "600 K": [764, 619, 421, 222], "900 K": [-301, 400, 442, 245]}, "c": {"300 K": [770, 571, 374, 180], "600 K": [804, 624, 426, 227], "900 K": [null, 554, 449, 250]}}, "conductivity_over_relaxation_time_1e18_per_ohm_m_s": {"300 K": [0.015, 0.15, 1.5, 14], "600 K": [0.013, 0.13, 1.2, 12], "900 K": [0.1, 0.12, 1.0, 9.9]}, "conductivity_over_relaxation_time_by_axis_1e18_per_ohm_m_s": {"a": {"300 K": [0.012, 0.12, 1.2, 11], "600 K": [0.01, 0.098, 0.97, 9.3], "900 K": [0.11, 0.1, 0.79, 7.6]}, "c": {"300 K": [0.021, 0.21, 2.1, 21], "600 K": [0.018, 0.18, 1.8, 17], "900 K": [0.09, 0.17, 1.5, 14]}}, "undoped_seebeck_coefficient_microvolt_per_K": {"600 K": -444, "900 K": -312}, "undoped_seebeck_coefficient_with_scattering_by_density_of_states_microvolt_per_K": {"600 K": -644, "900 K": -417}, "undoped_seebeck_coefficient_by_axis_microvolt_per_K": {"a": {"600 K": -516, "900 K": -359}, "c": {"600 K": -258, "900 K": -184}}, "undoped_conductivity_over_relaxation_time_1e18_per_ohm_m_s": {"600 K": 0.0053, "900 K": 0.13}, "undoped_conductivity_over_relaxation_time_by_axis_1e18_per_ohm_m_s": {"a": {"600 K": 0.0057, "900 K": 0.14}, "c": {"600 K": 0.0044, "900 K": 0.1}}, "undoped_carriers_of_each_sign_per_cm3": {"600 K": 6e+16, "900 K": 1.5e+18}, "fermi_level_below_the_valence_band_top_eV": {"300 K": [-0.16, -0.1, -0.04, 0.03], "600 K": [-0.38, -0.26, -0.14, -0.01], "900 K": [-0.56, -0.44, -0.26, -0.07]}, "conductivity_mass_in_electron_masses": {"300 K": [1.9, 1.9, 1.9, 1.9], "600 K": [2.2, 2.3, 2.3, 2.3], "900 K": [2.7, 2.7, 2.7, 2.9]}, "seebeck_mass_in_electron_masses": {"300 K": [8.3, 8.3, 8.3, 7.9], "600 K": [6.3, 6.3, 6.2, 5.9], "900 K": [5.0, 5.0, 5.0, 4.8]}, "highest_power_factor_over_relaxation_time_1e10_W_per_m_K2_s": {"300 K": 46, "600 K": 60, "900 K": 61}, "doping_at_that_power_factor_per_cm3": {"300 K": 1e+21, "600 K": 1e+21, "900 K": 1e+21}, "seebeck_coefficient_at_that_power_factor_microvolt_per_K": {"300 K": 178, "600 K": 224, "900 K": 248}, "gap_of_these_bands_eV": 0.81}, "structure": {"cell": {"a": 5.023, "c": 10.606}, "sites": [["Ag", "2b", 0, 0, 0], ["As", "2c", "1/3", "2/3", 0.25], ["Te", "2d", "2/3", "1/3", 0.25], ["O", "12i", 0.0135, 0.3848, 0.1504]], "relaxed_in": "r²SCAN", "starting_structure": "a calculated one from the Alexandria database"}, "ground_state": {"method": "r²SCAN", "program": "dft", "energy_above_hull_meV_per_atom": 0, "magnetic_order": "none"}, "notes_on_the_results": {"notes": ["The undoped crystal's own electrons and holes change the coefficient by 10 μV/K or more up to 10¹⁸ per cm³ at 600 K and up to 10¹⁹ at 900 K, and the second set's often at heavier doping and lower temperature too. Those values, of which some even have their sign reversed, hang on the gap, and on giving electrons and holes the same relaxation time. r²SCAN usually makes a gap too narrow. HSE06 gives these bands a gap of 2.06 eV.", "The bands have a gap of 0.81 eV, against a gap of 0.86 eV without spin–orbit coupling.", "Within 0.3 eV of their top, the valence bands have maxima at Γ (one valley), at Γ (one valley, 0.03 eV lower), at a point near k = (0.33, 0.33, 0.31) (2 valleys, 0.05 eV lower), at a point near k = (0.45, −0.11, 0.17) (6 valleys, 0.20 eV lower) and further off at other points. Here k is in the reciprocal axes of the conventional cell. Valleys with a barrier of under 15 meV between them count as one. Where two bands cross, the interpolation can make the crossing look like a valley.", "The sums count the calculated bands' states within 1.2 eV of the band edges, with BoltzTraP2's limit on the Fermi function's argument (fd._FD_XMAX) set to 60. For the second set, our script finds the mean squared velocity at each energy in bins of 0.005 meV, on up to eight randomly shifted k-meshes.", "BoltzTraP2 interpolated the bands from 394 k-points that symmetry leaves distinct, and misses further points near the edges by about 2 meV. The crystal's lattice planes lie up to 10.6 Å apart, so each k-point near a band edge was put on a line of 16 across the zone, at right angles to those planes. As a check, the sums were repeated with lines of half as many, and with a Fourier series that is smoother from one line to the next, each time with other random shifts. That changes the given tables of Seebeck coefficients and conductivities by 4% or less, with a coefficient's size taken as at least 86 μV/K and at most 500. Any that it changes by over 5%, or doesn't give, is null, as is an axis's coefficient wherever its conductivity is. So is any mass or power factor that rests on one, or itself changes by over 10%, or whose best doping isn't settled.", "The undoped values hang on the gap, and the coefficient above all on the assumption that electrons and holes have the same relaxation time. At 600 K they hold only for a perfect crystal, since a real one's defects can outnumber so few carriers. At 300 K so few carriers cross the gap that they aren't given.", "The highest power factor is sought among the dopings of 10¹⁷ to 10²¹ per cm³ that give the coefficient the carriers' own sign, and leave the Fermi level within 0.5 eV of the gap. At 300, 600 and 900 K it is still rising at one of those limits."]}, "run_times": {"this_property": ["r²SCAN+SOC single point with band energies, 3 runs (18 atoms, 108 k-points): from 14 s (bands at 6 k-points) to 50 s (bands at 138 k-points) on 16 vCPUs (AMD EPYC), summing to 86 s.", "r²SCAN+SOC single point with band energies, 2 runs (18 atoms, 108 k-points): 50 s (bands at 127 k-points) and 79 s (bands at 126 k-points) on 16 vCPUs (Intel Xeon).", "BoltzTraP2, band interpolation and Boltzmann transport, 3 runs (18 atoms, 8 bands): from 17 s (210 irreducible k-points) to 23 s (394 irreducible k-points) on 4 vCPUs (AMD EPYC), summing to 61 s.", "BoltzTraP2, band interpolation and search for valleys (18 atoms, 8 bands, 147 irreducible k-points): 4 s on 4 vCPUs (AMD EPYC).", "Together these used 62 vCPU-minutes."]}}